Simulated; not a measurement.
{"material": "amorphous SiO₂/largely crystalline HfO₂ with an oxide layer of Tb, at 10.9×10¹⁴ cations/cm²", "family": "thinner and thicker dipole layers between amorphous silica and largely crystalline hafnia", "design": {"dopant": "Tb", "codopant": null, "share": 50, "cations": 12}, "added_cations_1e14_per_cm2": {"Tb": 10.88}, "method": "Learned potentials made this structure. NEP89 quenched the two films, and PET-MAD relaxed them, and then, with every mass set to 25 u, melted the middle of the stack at 5000 K, held it at 3200 K for 4.5 ps, cooled it to 1400 K in 9 ps and then to 100 K, and relaxed it. r²SCAN in our DFT code at 500 eV (PAW, Γ point, dipole correction) then relaxed it for up to 12 steps, towards 0.12 eV/Å. Atoms tagged 0 stayed where the potentials put them, and those tagged 2 moved as one body. The undoped stacks' and crystalline oxides' values were calculated beforehand in our DFT code, with the same PAW files. A threshold shift is the vacuum step of a blank, which is the same stack with a layer of HfO₂, less this stack's. The learned potential is poor for open 4f shells, so it melted Y in place of Tb, and only the DFT relaxation tells the two apart. There Tb is trivalent, with its 4f electrons held in the core, so their levels are left out of the gap. The blank's layer has as many cations as this one. What HSE06 adds to the blank is taken from a blank with eight. No cell was tested for whether bonds still join the silica to the hafnia.", "check_against_measurements": "At this dose the method failed its check. With La, Al and Y, mean shifts from the blank were 0.37 V off, where predicting no shift gives 0.29, though the three came out in the measured order. From the stack with no layer, which wasn't the check's zero, they were 0.20 V off. The measured values were interpolated or scaled from other doses, and the other elements and quantities are unchecked at this one. No measured shift was compared for Tb.", "limits": "There is no silicon channel, gate metal or fixed charge, and the layer was put at the interface by hand. The potentials have no explicit long-range electrostatics. PET-MAD's energies favour large dipoles more than r²SCAN's do, so it probably exaggerates differences between layers. The slab's free faces can set its gap. The melt's height is fixed by an assumed volume for each oxide, which the added thickness mostly repeats.", "note": "This is one small glass. Its step scatters from glass to glass by 0.6 to 1.2 V, depending on the layer, so only the mean of many is a prediction. A state's shares are as our DFT code divides it among the atoms, and another division would give other shares.", "caution": "Some of these results are doubtful; see the notes after them.", "zero_of_the_shifts": "The blank only adds HfO₂ to HfO₂, which should shift nothing, yet its vacuum step lies 0.41 ± 0.05 V from that of the stack with no layer, for an unknown cause. So the zero of these shifts is unsure by about that much, and those from the blank were mostly more negative than the measured ones.", "threshold_shift_of_all_cells_V": {"mean": -0.633, "standard_error": 0.089, "cells": 128, "mean_from_the_stack_with_no_layer": -0.223}, "r2SCAN": {"vacuum_step_hafnia_less_silica_eV": -0.48, "slab_gap_eV": 4.219, "highest_filled_state_shares": {"O": 0.93, "Si": 0.0, "Hf": 0.01, "Tb": 0.06}, "lowest_empty_state_shares": {"O": 0.51, "Si": 0.05, "Hf": 0.06, "Tb": 0.38}, "threshold_shift_V": -0.662, "largest_force_left_eV_per_angstrom": 0.174, "dopants": {"Tb": {"effective_coordination_number": 5.76, "oxygen_bond_angstrom": 2.307, "share_of_its_oxygens_on_Si": 0.28, "share_of_its_oxygens_on_Hf": 0.56}}, "Si_O_Si_bridges": 43, "oxygens_on_one_Si": 10, "O_O_bonds": 0}, "structure_from_the_learned_potentials": {"cell_angstrom": [10.5, 10.5, 31.0], "elements": "O O O O O O Si O Si Si Si O O O O O Si Si Si O O O O O O Si Si Si O O O Si O O O O Si O O O O Si O O O O Si Si O O Si Si O O Si O O O O O Si Si Si Si O O O Si O O O Si O O Hf O O Hf O Hf O O O Hf O Hf O O O O Hf O Hf Hf Hf Hf O O O O O O Hf O O O Hf O Hf O O O O Hf O O Hf Hf O O O Hf O O Hf O Hf O O O Hf Hf O O O Hf Hf O O O O Hf O O O O Tb O Tb O O Tb Tb O O O Tb O Tb O O O Tb O Tb O Tb O O O Tb Tb Tb O", "tags": "101110011011010001010010011000100001011110010000100011110011111001010101211122122221221112212111211211222111121122221212211221122111221221112221111111111111111111111111111111", "positions_angstrom": [[8.032, 2.449, 10.311], [5.072, 6.774, 6.7], [5.816, 5.806, 9.965], [7.728, 4.487, 11.764], [0.742, 8.284, 12.182], [7.881, 7.636, 6.363], [1.552, 8.604, 6.705], [5.138, 8.656, 15.457], [4.245, 5.388, 10.028], [4.148, 9.952, 6.538], [7.34, 9.661, 11.365], [3.785, 6.396, 11.246], [2.979, 3.093, 6.607], [3.482, 2.4, 12.782], [3.766, 5.393, 8.43], [9.77, 1.144, 8.795], [4.413, 2.364, 6.839], [4.752, 5.047, 15.309], [8.202, 1.289, 9.198], [3.886, 3.878, 10.514], [1.189, 4.68, 8.189], [5.832, 3.13, 6.531], [0.295, 0.343, 12.722], [2.469, 7.542, 7.57], [9.342, 5.638, 5.642], [0.754, 6.707, 11.852], [3.702, 9.006, 14.792], [9.357, 4.074, 6.088], [6.7, 7.83, 8.554], [0.802, 9.751, 7.569], [1.028, 6.525, 10.23], [0.252, 5.694, 9.05], [4.373, 0.968, 5.99], [9.897, 6.681, 8.05], [2.63, 5.498, 6.107], [8.203, 6.68, 10.373], [3.447, 0.871, 8.992], [7.746, 2.272, 13.143], [6.418, 8.335, 11.062], [5.766, 2.534, 11.692], [9.842, 5.998, 12.246], [7.42, 2.819, 6.811], [1.883, 1.278, 8.809], [5.019, 3.394, 15.358], [0.444, 3.66, 6.0], [4.423, 2.023, 8.427], [1.805, 4.212, 6.732], [0.62, 0.262, 8.808], [6.698, 10.225, 12.744], [3.784, 10.035, 8.13], [9.432, 7.019, 6.509], [6.34, 7.835, 6.977], [3.525, 5.269, 16.38], [9.766, 4.724, 9.935], [6.724, 7.144, 9.994], [1.86, 6.04, 12.823], [8.34, 2.939, 5.402], [7.462, 1.465, 7.744], [3.521, 7.991, 13.492], [3.776, 1.08, 10.585], [4.158, 2.508, 11.331], [8.862, 5.408, 11.092], [3.423, 6.494, 12.859], [3.541, 6.37, 7.155], [8.438, 3.956, 7.486], [7.492, 0.023, 9.977], [2.795, 9.296, 5.833], [7.373, 2.911, 11.717], [5.598, 9.187, 6.413], [8.88, 9.266, 11.764], [0.24, 7.899, 5.966], [10.48, 9.631, 11.712], [7.9, 3.011, 23.579], [3.741, 3.077, 19.82], [2.372, 6.41, 21.486], [6.237, 6.618, 19.671], [7.899, 10.012, 23.58], [4.061, 1.257, 24.077], [1.132, 6.616, 19.837], [1.396, 6.506, 25.172], [7.943, 1.259, 25.537], [10.428, 6.508, 23.778], [10.427, 3.008, 23.78], [7.744, 3.001, 21.48], [2.69, 4.757, 25.548], [1.396, 3.006, 25.172], [1.292, 8.206, 21.796], [6.127, 9.925, 19.701], [9.055, 1.242, 21.86], [7.943, 4.758, 25.535], [6.65, 3.006, 25.166], [3.802, 8.295, 21.811], [9.313, 4.757, 24.064], [2.338, 2.993, 21.393], [5.087, 4.764, 20.236], [7.632, 9.924, 21.4], [0.25, 1.256, 25.592], [1.277, 4.707, 21.53], [8.947, 9.842, 19.805], [5.504, 1.256, 25.598], [6.276, 2.999, 20.057], [6.544, 1.135, 21.624], [1.396, 10.006, 25.172], [0.249, 4.758, 25.594], [2.65, 6.51, 23.59], [6.517, 8.233, 21.594], [6.802, 6.24, 17.642], [9.011, 4.69, 21.831], [5.072, 1.266, 20.207], [10.426, 10.006, 23.781], [1.248, 1.26, 21.738], [3.813, 1.31, 21.909], [5.174, 10.006, 23.785], [6.65, 6.505, 25.166], [2.69, 1.26, 25.549], [5.503, 8.255, 25.597], [4.918, 8.228, 20.11], [9.313, 1.257, 24.065], [3.676, 6.349, 19.868], [2.648, 3.011, 23.589], [7.901, 6.51, 23.579], [7.71, 6.542, 21.437], [6.532, 4.867, 21.627], [2.691, 8.259, 25.546], [4.062, 8.256, 24.075], [9.07, 8.295, 21.948], [10.407, 8.204, 20.298], [5.503, 4.756, 25.597], [7.942, 8.258, 25.534], [8.256, 5.013, 17.866], [2.396, 10.049, 21.531], [10.318, 1.174, 20.169], [0.249, 8.255, 25.594], [5.174, 3.006, 23.785], [5.553, 4.596, 18.171], [6.65, 10.005, 25.167], [9.314, 8.256, 24.064], [6.093, 5.867, 15.774], [8.849, 2.749, 19.701], [1.078, 4.721, 17.818], [5.174, 6.506, 23.783], [4.061, 4.756, 24.076], [2.648, 10.012, 23.59], [3.802, 4.734, 21.92], [3.56, 10.298, 19.857], [2.472, 1.597, 17.017], [2.227, 6.564, 17.838], [6.644, 0.394, 15.449], [1.974, 1.173, 13.806], [5.387, 1.511, 18.054], [0.568, 8.318, 17.994], [5.664, 9.846, 17.348], [10.288, 4.78, 19.746], [7.334, 8.264, 17.186], [0.983, 2.765, 19.747], [0.529, 9.928, 10.202], [2.125, 10.094, 17.93], [1.027, 9.958, 20.024], [3.88, 3.143, 17.437], [8.763, 2.26, 16.56], [0.049, 0.693, 18.042], [4.169, 8.42, 18.205], [5.555, 1.545, 13.962], [4.326, 5.5, 13.774], [7.153, 8.94, 14.616], [9.089, 9.667, 15.277], [9.315, 9.421, 17.428], [9.006, 6.714, 19.921], [2.526, 9.041, 15.903], [3.836, 0.05, 14.202], [7.338, 3.006, 17.981], [9.038, 1.289, 14.655], [0.45, 2.656, 17.071], [0.521, 2.159, 14.941]]}, "structure_after_r2SCAN": {"cell_angstrom": [10.5, 10.5, 31.0], "elements": "O O O O O O Si O Si Si Si O O O O O Si Si Si O O O O O O Si Si Si O O O Si O O O O Si O O O O Si O O O O Si Si O O Si Si O O Si O O O O O Si Si Si Si O O O Si O O O Si O O Hf O O Hf O Hf O O O Hf O Hf O O O O Hf O Hf Hf Hf Hf O O O O O O Hf O O O Hf O Hf O O O O Hf O O Hf Hf O O O Hf O O Hf O Hf O O O Hf Hf O O O Hf Hf O O O O Hf O O O O Tb O Tb O O Tb Tb O O O Tb O Tb O O O Tb O Tb O Tb O O O Tb Tb Tb O", "tags": "101110011011010001010010011000100001011110010000100011110011111001010101211122122221221112212111211211222111121122221212211221122111221221112221111111111111111111111111111111", "positions_angstrom": [[8.076, 2.457, 10.285], [5.072, 6.774, 6.7], [5.897, 5.722, 9.915], [7.733, 4.518, 11.727], [0.798, 8.218, 12.181], [7.881, 7.636, 6.363], [1.552, 8.604, 6.705], [5.275, 8.485, 15.125], [4.308, 5.354, 9.958], [4.148, 9.952, 6.538], [7.418, 9.615, 11.263], [3.785, 6.477, 10.991], [2.979, 3.093, 6.607], [3.575, 2.431, 12.762], [3.766, 5.393, 8.43], [9.77, 1.144, 8.795], [4.413, 2.364, 6.839], [5.17, 5.088, 14.848], [8.202, 1.289, 9.198], [3.887, 3.881, 10.482], [1.189, 4.68, 8.189], [5.832, 3.13, 6.531], [0.413, 0.287, 12.671], [2.469, 7.542, 7.57], [9.342, 5.638, 5.642], [0.831, 6.652, 11.83], [3.843, 8.866, 14.503], [9.357, 4.074, 6.088], [6.7, 7.83, 8.554], [0.802, 9.751, 7.569], [1.037, 6.526, 10.199], [0.252, 5.694, 9.05], [4.373, 0.968, 5.99], [9.897, 6.681, 8.05], [2.63, 5.498, 6.107], [8.272, 6.66, 10.333], [3.447, 0.871, 8.992], [7.729, 2.306, 13.06], [6.497, 8.264, 11.054], [5.797, 2.521, 11.539], [9.92, 5.936, 12.226], [7.42, 2.819, 6.811], [1.883, 1.278, 8.809], [5.352, 3.446, 14.989], [0.444, 3.66, 6.0], [4.423, 2.023, 8.427], [1.805, 4.212, 6.732], [0.62, 0.262, 8.808], [6.808, 10.234, 12.6], [3.784, 10.035, 8.13], [9.432, 7.019, 6.509], [6.34, 7.835, 6.977], [3.956, 5.45, 15.874], [9.794, 4.688, 9.916], [6.776, 7.084, 9.968], [2.0, 5.95, 12.706], [8.34, 2.939, 5.402], [7.462, 1.465, 7.744], [3.628, 7.96, 13.162], [3.773, 1.077, 10.577], [4.182, 2.516, 11.29], [8.913, 5.388, 11.077], [3.553, 6.457, 12.608], [3.541, 6.37, 7.155], [8.438, 3.956, 7.486], [7.512, -0.017, 9.887], [2.795, 9.296, 5.833], [7.367, 2.95, 11.652], [5.598, 9.187, 6.413], [8.964, 9.236, 11.655], [0.24, 7.899, 5.966], [10.574, 9.572, 11.68], [8.305, 2.95, 22.977], [4.087, 3.073, 19.257], [2.748, 6.38, 20.891], [6.672, 6.498, 19.109], [8.304, 9.951, 22.978], [4.466, 1.197, 23.474], [1.526, 6.581, 19.194], [1.801, 6.446, 24.57], [8.349, 1.199, 24.935], [10.833, 6.448, 23.176], [10.832, 2.947, 23.178], [8.113, 2.934, 20.878], [3.096, 4.696, 24.946], [1.801, 2.946, 24.57], [1.677, 8.139, 21.166], [6.374, 9.843, 19.18], [9.413, 1.203, 21.307], [8.348, 4.698, 24.933], [7.056, 2.945, 24.564], [4.192, 8.276, 21.202], [9.718, 4.697, 23.462], [2.719, 2.946, 20.847], [5.471, 4.687, 19.678], [7.958, 9.867, 20.849], [0.655, 1.196, 24.99], [1.668, 4.685, 20.965], [9.235, 9.864, 19.262], [5.909, 1.195, 24.996], [6.629, 2.934, 19.455], [6.911, 1.095, 21.015], [1.802, 9.945, 24.57], [0.654, 4.697, 24.992], [3.055, 6.45, 22.988], [6.902, 8.13, 21.029], [7.288, 6.09, 17.103], [9.419, 4.643, 21.217], [5.376, 1.236, 19.617], [10.831, 9.946, 23.179], [1.617, 1.22, 21.22], [4.193, 1.268, 21.338], [5.579, 9.946, 23.183], [7.055, 6.445, 24.563], [3.096, 1.199, 24.947], [5.908, 8.195, 24.995], [5.336, 8.034, 19.58], [9.719, 1.196, 23.462], [4.098, 6.266, 19.326], [3.054, 2.951, 22.987], [8.306, 6.45, 22.977], [8.132, 6.456, 20.844], [6.931, 4.783, 21.055], [3.096, 8.198, 24.944], [4.468, 8.196, 23.473], [9.448, 8.212, 21.326], [10.758, 8.149, 19.645], [5.908, 4.696, 24.995], [8.348, 8.198, 24.932], [8.689, 4.754, 17.115], [2.75, 10.019, 20.939], [10.677, 1.157, 19.667], [0.654, 8.195, 24.992], [5.579, 2.946, 23.183], [5.914, 4.587, 17.575], [7.056, 9.945, 24.564], [9.719, 8.196, 23.462], [6.556, 5.908, 15.186], [9.216, 2.703, 19.11], [1.743, 4.553, 17.242], [5.58, 6.445, 23.181], [4.466, 4.696, 23.474], [3.054, 9.952, 22.988], [4.198, 4.667, 21.345], [3.749, 10.51, 19.2], [2.579, 1.681, 16.11], [2.624, 6.751, 17.188], [6.857, 0.17, 15.144], [2.093, 1.279, 13.851], [5.556, 1.47, 17.491], [0.726, 8.42, 17.525], [5.86, 9.784, 16.926], [10.728, 4.724, 19.227], [7.583, 8.174, 16.699], [1.367, 2.728, 19.235], [0.597, 9.881, 10.167], [2.356, 10.144, 17.431], [1.32, 9.927, 19.517], [3.857, 3.351, 16.945], [8.912, 1.54, 16.314], [0.468, 0.745, 17.583], [4.308, 8.38, 17.82], [5.672, 1.421, 13.826], [4.644, 5.497, 13.323], [7.348, 8.607, 14.342], [9.291, 9.431, 14.777], [9.469, 9.651, 16.94], [9.358, 6.622, 19.256], [2.677, 8.696, 15.615], [3.926, -0.059, 14.067], [7.512, 2.83, 17.388], [9.137, 1.04, 14.167], [0.494, 2.709, 16.592], [0.362, 2.351, 14.5]]}, "notes_on_the_results": {"known_limit": "Where our DFT code holds a lanthanide's 4f shell in the core, it uses pslibrary's PAW files with an added f projector. That projector was set by agreement with VASP, so a repeat in VASP isn't wholly independent. "}, "run_times": ["melt and quench of 2 cells with the learned potential PET-MAD, 64 runs (174 atoms): 2,714 to 5,619 s each on 4 vCPUs (AMD EPYC, Intel Xeon).", "r²SCAN relaxation in our DFT code, 128 runs (174 atoms): 144 to 793 s each on 16 vCPUs (AMD EPYC, Intel Xeon).", "HSE06 single point in our DFT code, 4 runs (174 atoms): 538 to 1,112 s each on 16 vCPUs (AMD EPYC, Intel Xeon)."]}